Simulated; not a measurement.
{"material": "Lu on CdSe(0001)", "family": "semiconductors under one contact", "design": {"semiconductor": "CdSe", "face": "(0001)", "contact": "Lu"}, "name": "Lu on CdSe(0001)", "semiconductor": "CdSe", "semiconductor_face": "(0001)", "contact": "Lu", "contact_structure": "hcp", "contact_space_group": "P6_3/mmc", "spin": "none, so any magnetic order is left out", "terminating_element": null, "segregated_element": null, "method": "Periodic cells of alternating semiconductor and contact, each with two interfaces and its own orientation of the contact, which takes the strain. The learned potential PET-MAD chose each cell's endings and arrangement. Our DFT code then relaxed all but the semiconductor's middle in r²SCAN (PAW, 480 eV). A barrier joins r²SCAN's Fermi level to the bulk's HSE06 band edges through the electrostatic potential in that middle, with spin–orbit coupling in the valence edge. It is the named face's, and the interface energy is the mean of that face's and the opposite one's. The interface energy is against the bulk semiconductor and the strained contact, whose strain energy is the learned potential's, at the chemical potentials given, which are in the middle of any range that is left free, and against the pure element for any added atoms. That with no reservoir has each cell at the potentials that favour it least, of those that the two crystals allow. A relaxation has settled once its forces are under 0.12 eV/Å and the next step promises under 0.03 eV, or once they are under 0.35 eV/Å and two steps have gained under 0.03 eV.", "check_against_measurements": {"summary": "The calculated electron barriers were compared with 84 published values, for cleanly laid metals and a few silicides on 16 semiconductors, and their difference between two semiconductors under one contact was 0.42 eV off (root mean square), or 0.38 eV without two partly finished cases. Diamond, SiC, GaN and ZnO were then set aside, as their barriers had been 0.6 to 1.2 eV off in separate checks of changing the contact, and on the other eleven it was 0.30 eV off, against 0.58 eV for predicting none, with barriers that were 0.16 eV too low on average, and nearly 0.4 eV on ZnS, ZnTe and CdTe. The difference between two contacts on one III–V crystal was worse than predicting none, and so was that between two nitrides or other such compounds on Si or Ge. On Ge, counting a later comparison, six of the seven contacts that were calculated under 0.35 eV measure 0.49 to 0.60. The ordered alloys, InAs, GaSb, AlSb, AlP, BP, BAs, BeTe, CdSe, the polar faces of CdS, compound contacts on any of these but Si and Ge, hole barriers, interface energies and the effect of changing the face are unchecked.", "properties": {"electron barrier": {"bar": "missed, with an error in a change of 0.42 eV, against a bar of 0.40 and 1.50 for predicting no change, once two partly finished cases are counted", "least_change_taken_as_resolved": "0.45 eV"}}, "failed": {"a barrier's change between two contacts on one III–V crystal": "an error in a change of 0.22 eV, against a bar of 0.40 and 0.17 for predicting no change", "a barrier's change between two nitrides or other such compounds on Si or Ge": "an error in a change of 0.36 eV, against a bar of 0.40 and 0.26 for predicting no change"}}, "known_limit": "Where our DFT code holds a lanthanide's 4f shell in the core, it uses pslibrary's PAW files with an added f projector. That projector was set by agreement with VASP, so a repeat in VASP isn't wholly independent.", "notes": ["on this polar face the barrier is rough, as the potential's slope in the semiconductor's middle is followed in a straight line to the face", "the 4f electrons of Lu are held in the core, as for a trivalent atom", "every interface is clean and at 0 K; the search lets the outer 3 to 4 Å of each crystal mix, which for a reactive metal can take up most or all of the contact, as that may be only 11 Å thick", "the search is short and can miss the lowest arrangement, and the barriers have no image lowering or band bending", "the k-mesh is shifted to leave out the zone's centre, so states at a band's very edge aren't sampled; a negative barrier means that the Fermi level lies in the band, and its size is rough", "VASP supplied the band edges' small steps from the k-mesh to the true extrema, and the spin–orbit shift", "the search could add or remove outer atoms, so the element that meets the contact needn't be the one that usually ends this face"], "caution": "Some of these results are doubtful; see the notes after them.", "electron_barrier_eV": -0.42, "hole_barrier_eV": 1.83, "hse06_band_gap_eV": 1.41, "interface_energy_J_per_m2": -2.78, "interface_energy_with_no_reservoir_J_per_m2": -2.16, "values_are": "means over the cells", "cells_without_a_result": 0, "barrier_standard_error_eV": 0.2, "barrier_standard_error_is": "from these cells' scatter", "chemical_potentials_against_the_elements_eV": {"Cd": -0.76, "Se": -0.76, "Lu": 0.0}, "cells": [{"contact_face": "(10-10)", "contact_strains_percent": [7.0, -0.7], "area_angstrom2": 81.8, "formula": "Cd35Lu39Se43", "electron_barrier_eV": -0.32, "hole_barrier_eV": 1.73, "interface_energy_J_per_m2": -2.8, "rough_electron_barrier_at_the_opposite_face_eV": -1.05, "depth_of_the_deepest_atom_whose_bonding_differs_from_the_bulks_angstrom": 4.4, "k_mesh": [4, 4, 1], "largest_force_eV_per_angstrom": 0.068, "relaxation_settled": true, "thickest_mixed_layer_angstrom": 6.5, "contact_atoms": 39, "contact_atoms_over_3.6_angstrom_from_the_semiconductors": 12, "structure_from_the_learned_potential": {"lattice_angstrom": [[0.0, 7.528, 0.0], [-10.865, -3.764, 0.0], [-3.391, -0.808, 39.716]], "species": ["Se", "Se", "Lu", "Lu", "Cd", "Cd", "Lu", "Lu", "Lu", "Se", "Lu", "Cd", "Lu", "Cd", "Se", "Se", "Se", "Se", "Lu", "Cd", "Lu", "Lu", "Se", "Se", "Se", "Se", "Se", "Cd", "Cd", "Cd", "Cd", "Cd", "Se", "Se", "Se", "Se", "Se", "Cd", "Cd", "Cd", "Cd", "Cd", "Se", "Se", "Se", "Se", "Se", "Cd", "Cd", "Cd", "Cd", "Cd", "Se", "Se", "Se", "Se", "Se", "Cd", "Cd", "Cd", "Cd", "Cd", "Se", "Se", "Se", "Se", "Se", "Cd", "Cd", "Cd", "Cd", "Cd", "Se", "Se", "Se", "Se", "Se", "Cd", "Cd", "Cd", "Cd", "Cd", "Lu", "Lu", "Se", "Se", "Se", "Se", "Lu", "Lu", "Lu", "Se", "Se", "Lu", "Lu", "Lu", "Lu", "Lu", "Lu", "Lu", "Lu", "Lu", "Lu", "Lu", "Lu", "Lu", "Lu", "Lu", "Lu", "Lu", "Lu", "Lu", "Lu", "Lu", "Lu", "Lu", "Lu"], "cartesian_positions_angstrom": [[-3.319, -0.558, -17.073], [-3.471, 3.329, -16.844], [-9.1, 4.207, -16.44], [-8.049, 0.269, -16.542], [0.026, 5.453, -16.319], [0.425, 2.807, -15.209], [-5.472, 5.262, -15.962], [-4.899, 1.18, -15.723], [-1.401, 0.36, -15.072], [-6.956, 2.868, -15.359], [-2.214, 4.086, -14.19], [-6.995, -0.556, -13.842], [-9.449, 1.829, -13.749], [-8.878, -2.666, -13.286], [-3.58, 1.735, -13.352], [-4.539, 5.345, -13.362], [-1.181, 6.426, -12.7], [-0.21, 2.915, -12.425], [-6.183, 3.338, -12.617], [-7.783, 0.888, -11.538], [-1.983, 1.173, -11.14], [-10.893, 1.237, -10.65], [-4.26, 0.101, -9.664], [-6.425, 3.817, -9.699], [-2.214, 3.664, -9.437], [-0.081, -0.049, -9.309], [-8.794, 0.067, -9.104], [-10.956, -1.308, -8.276], [-6.408, -1.302, -8.425], [-8.438, 2.676, -8.344], [-2.415, 6.316, -8.304], [-4.505, 2.451, -8.364], [-10.865, -1.255, -5.757], [-6.519, -1.255, -5.757], [-8.692, 2.509, -5.757], [-2.173, 6.273, -5.757], [-4.346, 2.509, -5.757], [-8.692, 0.0, -4.877], [-4.346, 0.0, -4.877], [-6.519, 3.764, -4.877], [0.0, 0.0, -4.877], [-2.173, 3.764, -4.877], [-8.692, 0.0, -2.212], [-4.346, 0.0, -2.212], [-6.519, 3.764, -2.212], [0.0, 0.0, -2.212], [-2.173, 3.764, -2.212], [-10.865, -1.255, -1.332], [-6.519, -1.255, -1.332], [-8.692, 2.509, -1.332], [-2.173, 6.273, -1.332], [-4.346, 2.509, -1.332], [-10.865, -1.255, 1.332], [-6.519, -1.255, 1.332], [-8.692, 2.509, 1.332], [-2.173, 6.273, 1.332], [-4.346, 2.509, 1.332], [-8.692, 0.0, 2.212], [-4.346, 0.0, 2.212], [-6.519, 3.764, 2.212], [0.0, 0.0, 2.212], [-2.173, 3.764, 2.212], [-8.692, 0.0, 4.877], [-4.346, 0.0, 4.877], [-6.519, 3.764, 4.877], [0.0, 0.0, 4.877], [-2.173, 3.764, 4.877], [-10.865, -1.255, 5.757], [-6.519, -1.255, 5.757], [-8.692, 2.509, 5.757], [-2.173, 6.273, 5.757], [-4.346, 2.509, 5.757], [-11.074, -1.388, 8.561], [-6.629, -1.143, 8.403], [-8.558, 2.36, 8.498], [-2.081, 6.458, 8.389], [-4.325, 2.465, 8.439], [-6.457, 3.861, 8.85], [-2.254, 3.97, 8.932], [-4.354, -0.083, 9.289], [-8.917, -0.11, 9.619], [-10.733, 3.451, 9.936], [-0.283, 2.376, 11.454], [-8.376, 2.434, 11.63], [-6.118, 4.238, 11.754], [-6.05, 0.706, 11.789], [-2.23, 4.353, 11.772], [-2.327, 0.579, 11.859], [-7.864, -1.269, 12.152], [-4.168, -1.306, 12.71], [-4.119, 2.497, 12.681], [-9.58, -3.142, 13.374], [-9.617, 0.577, 13.385], [-1.553, 4.359, 14.573], [-1.607, 0.592, 14.617], [-6.626, 4.364, 14.716], [-6.569, 0.566, 14.728], [-9.522, 2.476, 15.476], [-9.482, -1.289, 15.516], [-4.093, -1.35, 15.918], [-4.076, 2.517, 15.868], [-1.286, 2.511, 17.492], [-6.837, 2.469, 17.554], [-1.355, 6.246, 17.54], [-6.834, -1.306, 17.726], [-9.506, 0.678, 18.348], [-4.128, 4.2, 18.6], [-9.47, -3.285, 18.371], [-4.088, 0.739, 18.541], [-1.467, 4.401, 20.363], [-6.792, 4.208, 20.553], [-1.254, 0.769, 20.344], [-6.802, 0.694, 20.53], [-9.695, 2.282, 21.328], [-4.098, -1.186, 21.116], [-9.37, -1.231, 20.966], [-3.992, 2.231, 21.691]]}, "structure_relaxed_in_r2scan": {"lattice_angstrom": [[0.0, 7.528, 0.0], [-10.865, -3.764, 0.0], [-3.441, -0.785, 39.903]], "species": ["Se", "Se", "Lu", "Lu", "Cd", "Cd", "Lu", "Lu", "Lu", "Se", "Lu", "Cd", "Lu", "Cd", "Se", "Se", "Se", "Se", "Lu", "Cd", "Lu", "Lu", "Se", "Se", "Se", "Se", "Se", "Cd", "Cd", "Cd", "Cd", "Cd", "Se", "Se", "Se", "Se", "Se", "Cd", "Cd", "Cd", "Cd", "Cd", "Se", "Se", "Se", "Se", "Se", "Cd", "Cd", "Cd", "Cd", "Cd", "Se", "Se", "Se", "Se", "Se", "Cd", "Cd", "Cd", "Cd", "Cd", "Se", "Se", "Se", "Se", "Se", "Cd", "Cd", "Cd", "Cd", "Cd", "Se", "Se", "Se", "Se", "Se", "Cd", "Cd", "Cd", "Cd", "Cd", "Lu", "Lu", "Se", "Se", "Se", "Se", "Lu", "Lu", "Lu", "Se", "Se", "Lu", "Lu", "Lu", "Lu", "Lu", "Lu", "Lu", "Lu", "Lu", "Lu", "Lu", "Lu", "Lu", "Lu", "Lu", "Lu", "Lu", "Lu", "Lu", "Lu", "Lu", "Lu", "Lu", "Lu"], "cartesian_positions_angstrom": [[-3.315, -0.536, -17.107], [-3.47, 3.318, -16.892], [-9.073, 4.291, -16.453], [-8.023, 0.332, -16.564], [0.032, 5.456, -16.311], [0.425, 2.876, -15.216], [-5.438, 5.259, -15.999], [-4.875, 1.188, -15.722], [-1.312, 0.361, -15.056], [-6.944, 2.89, -15.382], [-2.222, 4.023, -14.185], [-7.025, -0.565, -13.851], [-9.406, 1.877, -13.724], [-8.875, -2.652, -13.325], [-3.645, 1.741, -13.332], [-4.492, 5.39, -13.452], [-1.165, 6.401, -12.686], [-0.264, 2.872, -12.415], [-6.215, 3.443, -12.67], [-7.741, 0.923, -11.536], [-2.015, 1.132, -11.17], [-10.843, 1.187, -10.65], [-4.224, 0.112, -9.673], [-6.417, 3.802, -9.725], [-2.173, 3.635, -9.446], [-0.134, -0.1, -9.327], [-8.796, 0.067, -9.079], [-10.929, -1.348, -8.308], [-6.381, -1.317, -8.491], [-8.456, 2.692, -8.392], [-2.429, 6.256, -8.335], [-4.502, 2.466, -8.402], [-10.865, -1.255, -5.757], [-6.519, -1.255, -5.757], [-8.692, 2.509, -5.757], [-2.173, 6.273, -5.757], [-4.346, 2.509, -5.757], [-8.692, 0.0, -4.877], [-4.346, 0.0, -4.877], [-6.519, 3.764, -4.877], [0.0, 0.0, -4.877], [-2.173, 3.764, -4.877], [-8.692, 0.0, -2.212], [-4.346, 0.0, -2.212], [-6.519, 3.764, -2.212], [0.0, 0.0, -2.212], [-2.173, 3.764, -2.212], [-10.865, -1.255, -1.332], [-6.519, -1.255, -1.332], [-8.692, 2.509, -1.332], [-2.173, 6.273, -1.332], [-4.346, 2.509, -1.332], [-10.865, -1.255, 1.332], [-6.519, -1.255, 1.332], [-8.692, 2.509, 1.332], [-2.173, 6.273, 1.332], [-4.346, 2.509, 1.332], [-8.692, 0.0, 2.212], [-4.346, 0.0, 2.212], [-6.519, 3.764, 2.212], [0.0, 0.0, 2.212], [-2.173, 3.764, 2.212], [-8.692, 0.0, 4.877], [-4.346, 0.0, 4.877], [-6.519, 3.764, 4.877], [0.0, 0.0, 4.877], [-2.173, 3.764, 4.877], [-10.865, -1.255, 5.757], [-6.519, -1.255, 5.757], [-8.692, 2.509, 5.757], [-2.173, 6.273, 5.757], [-4.346, 2.509, 5.757], [-11.08, -1.38, 8.475], [-6.611, -1.149, 8.392], [-8.553, 2.319, 8.434], [-1.998, 6.474, 8.369], [-4.307, 2.476, 8.417], [-6.472, 3.839, 8.84], [-2.233, 3.984, 8.957], [-4.304, -0.09, 9.204], [-8.98, -0.108, 9.613], [-10.565, 3.621, 9.85], [-0.306, 2.372, 11.548], [-8.359, 2.415, 11.711], [-6.135, 4.236, 11.695], [-6.066, 0.719, 11.78], [-2.233, 4.356, 11.744], [-2.342, 0.598, 11.801], [-7.87, -1.278, 12.131], [-4.193, -1.287, 12.681], [-4.117, 2.495, 12.733], [-9.574, -3.145, 13.401], [-9.61, 0.572, 13.402], [-1.572, 4.379, 14.554], [-1.596, 0.542, 14.57], [-6.652, 4.387, 14.688], [-6.622, 0.531, 14.699], [-9.522, 2.472, 15.543], [-9.47, -1.29, 15.545], [-4.104, -1.33, 15.887], [-4.092, 2.474, 15.886], [-1.258, 2.486, 17.529], [-6.872, 2.463, 17.648], [-1.348, 6.239, 17.561], [-6.852, -1.326, 17.79], [-9.504, 0.656, 18.451], [-4.174, 4.189, 18.663], [-9.481, -3.274, 18.453], [-4.098, 0.726, 18.643], [-1.486, 4.346, 20.436], [-6.838, 4.224, 20.66], [-1.271, 0.735, 20.438], [-6.825, 0.651, 20.648], [-9.721, 2.306, 21.488], [-4.074, -1.217, 21.277], [-9.441, -1.255, 21.152], [-3.977, 2.26, 21.778]]}}, {"contact_face": "(0001)", "contact_strains_percent": [-6.6, -6.6], "area_angstrom2": 65.4, "formula": "Cd28Lu42Se35", "electron_barrier_eV": -0.13, "hole_barrier_eV": 1.55, "interface_energy_J_per_m2": -2.46, "rough_electron_barrier_at_the_opposite_face_eV": -0.62, "k_mesh": [4, 4, 1], "largest_force_eV_per_angstrom": 0.088, "relaxation_settled": true, "thickest_mixed_layer_angstrom": 4.3, "contact_atoms": 42, "contact_atoms_over_3.6_angstrom_from_the_semiconductors": 16, "structure_from_the_learned_potential": {"lattice_angstrom": [[8.692, 0.0, 0.0], [-4.346, 7.528, 0.0], [-1.365, 3.38, 44.152]], "species": ["Lu", "Lu", "Lu", "Lu", "Lu", "Lu", "Lu", "Cd", "Cd", "Se", "Se", "Lu", "Lu", "Lu", "Lu", "Cd", "Cd", "Se", "Se", "Se", "Lu", "Lu", "Lu", "Se", "Se", "Se", "Se", "Cd", "Cd", "Cd", "Cd", "Se", "Se", "Se", "Se", "Cd", "Cd", "Cd", "Cd", "Se", "Se", "Se", "Se", "Cd", "Cd", "Cd", "Cd", "Se", "Se", "Se", "Se", "Cd", "Cd", "Cd", "Cd", "Se", "Se", "Se", "Se", "Cd", "Cd", "Cd", "Cd", "Se", "Se", "Se", "Se", "Cd", "Cd", "Cd", "Cd", "Se", "Se", "Se", "Se", "Lu", "Lu", "Lu", "Lu", "Lu", "Lu", "Lu", "Se", "Se", "Lu", "Lu", "Lu", "Lu", "Lu", "Lu", "Lu", "Lu", "Lu", "Lu", "Lu", "Lu", "Lu", "Lu", "Lu", "Lu", "Lu", "Lu", "Lu", "Lu", "Lu"], "cartesian_positions_angstrom": [[5.351, 3.519, -18.488], [7.808, 1.414, -18.503], [2.238, 2.462, -18.163], [-0.211, 4.579, -18.068], [4.724, 0.274, -18.097], [-2.687, 6.757, -18.057], [2.989, 5.725, -18.042], [6.003, 1.954, -16.021], [-0.043, 0.474, -15.868], [-0.96, 6.142, -15.747], [2.189, 4.025, -15.715], [4.965, 4.684, -15.211], [2.895, 1.264, -15.004], [1.729, 6.649, -14.714], [-0.407, 3.576, -14.655], [5.778, 2.228, -13.17], [-0.084, 1.143, -13.048], [3.836, 5.682, -12.769], [0.474, 5.184, -12.51], [2.57, 0.512, -12.311], [2.495, 3.265, -12.166], [-2.244, 5.287, -11.912], [1.919, 7.28, -11.25], [-2.191, 3.873, -9.516], [8.503, -0.029, -9.454], [2.207, 3.593, -9.428], [4.435, -0.095, -9.219], [2.218, 6.032, -8.27], [4.426, 2.467, -8.392], [-2.272, 6.287, -8.356], [-0.071, 2.461, -8.41], [2.173, 6.273, -5.757], [4.346, 2.509, -5.757], [-2.173, 6.273, -5.757], [0.0, 2.509, -5.757], [0.0, 0.0, -4.877], [6.519, 3.764, -4.877], [0.0, 7.528, -4.877], [2.173, 3.764, -4.877], [0.0, 0.0, -2.212], [6.519, 3.764, -2.212], [0.0, 7.528, -2.212], [2.173, 3.764, -2.212], [2.173, 6.273, -1.332], [4.346, 2.509, -1.332], [-2.173, 6.273, -1.332], [0.0, 2.509, -1.332], [2.173, 6.273, 1.332], [4.346, 2.509, 1.332], [-2.173, 6.273, 1.332], [0.0, 2.509, 1.332], [0.0, 0.0, 2.212], [6.519, 3.764, 2.212], [0.0, 7.528, 2.212], [2.173, 3.764, 2.212], [0.0, 0.0, 4.877], [6.519, 3.764, 4.877], [0.0, 7.528, 4.877], [2.173, 3.764, 4.877], [2.173, 6.273, 5.757], [4.346, 2.509, 5.757], [-2.173, 6.273, 5.757], [0.0, 2.509, 5.757], [2.156, 6.133, 8.358], [4.267, 2.468, 8.377], [-2.195, 6.252, 8.916], [0.06, 2.542, 8.485], [6.473, 3.585, 9.166], [4.501, 0.01, 9.271], [-0.176, 0.044, 9.134], [2.213, 3.728, 9.715], [3.739, 7.01, 11.889], [2.732, 1.475, 12.041], [5.747, 3.548, 11.935], [0.448, 5.436, 11.99], [-2.185, 6.294, 11.9], [1.093, 8.204, 12.316], [3.042, 4.304, 12.568], [3.667, 7.484, 14.619], [6.079, 3.237, 14.682], [0.476, 5.66, 14.738], [2.915, 1.365, 14.8], [-2.413, 6.174, 14.804], [0.216, 2.65, 15.076], [4.581, 5.119, 17.175], [1.574, 3.961, 17.362], [2.037, 7.221, 17.463], [0.905, 0.841, 17.563], [-1.039, 6.251, 17.536], [4.155, 1.947, 17.653], [-1.476, 2.938, 17.675], [3.406, 3.716, 20.249], [-2.227, 4.775, 20.265], [4.012, 6.912, 20.246], [5.9, 1.517, 20.369], [0.896, 5.81, 20.276], [-1.544, 8.01, 20.361], [0.334, 2.616, 20.317], [4.041, 1.91, 23.251], [-1.533, 2.936, 23.124], [4.602, 5.101, 23.014], [2.118, 7.272, 23.108], [1.53, 4.05, 23.184], [-0.952, 6.216, 23.106], [0.953, 0.827, 23.149]]}, "structure_relaxed_in_r2scan": {"lattice_angstrom": [[8.692, 0.0, 0.0], [-4.346, 7.528, 0.0], [-1.446, 3.442, 44.269]], "species": ["Lu", "Lu", "Lu", "Lu", "Lu", "Lu", "Lu", "Cd", "Cd", "Se", "Se", "Lu", "Lu", "Lu", "Lu", "Cd", "Cd", "Se", "Se", "Se", "Lu", "Lu", "Lu", "Se", "Se", "Se", "Se", "Cd", "Cd", "Cd", "Cd", "Se", "Se", "Se", "Se", "Cd", "Cd", "Cd", "Cd", "Se", "Se", "Se", "Se", "Cd", "Cd", "Cd", "Cd", "Se", "Se", "Se", "Se", "Cd", "Cd", "Cd", "Cd", "Se", "Se", "Se", "Se", "Cd", "Cd", "Cd", "Cd", "Se", "Se", "Se", "Se", "Cd", "Cd", "Cd", "Cd", "Se", "Se", "Se", "Se", "Lu", "Lu", "Lu", "Lu", "Lu", "Lu", "Lu", "Se", "Se", "Lu", "Lu", "Lu", "Lu", "Lu", "Lu", "Lu", "Lu", "Lu", "Lu", "Lu", "Lu", "Lu", "Lu", "Lu", "Lu", "Lu", "Lu", "Lu", "Lu", "Lu"], "cartesian_positions_angstrom": [[5.383, 3.444, -18.448], [7.804, 1.354, -18.428], [2.268, 2.404, -18.112], [-0.149, 4.523, -18.108], [4.698, 0.173, -18.04], [-2.693, 6.706, -18.037], [3.027, 5.678, -17.996], [5.99, 1.819, -15.943], [-0.022, 0.383, -15.764], [-0.937, 6.032, -15.77], [2.216, 3.871, -15.664], [4.96, 4.716, -15.27], [2.913, 1.135, -14.915], [1.752, 6.468, -14.734], [-0.376, 3.433, -14.683], [5.583, 2.518, -13.252], [-0.532, 1.123, -12.854], [3.818, 5.627, -12.798], [0.418, 5.085, -12.523], [2.516, 0.346, -12.225], [2.486, 3.214, -12.148], [-2.323, 5.089, -11.887], [0.767, 7.678, -11.611], [-2.096, 3.952, -9.375], [8.66, 0.058, -9.517], [2.256, 3.686, -9.417], [4.488, -0.006, -9.007], [2.402, 6.196, -8.379], [4.474, 2.607, -8.412], [-2.281, 6.448, -8.378], [0.024, 2.476, -8.439], [2.173, 6.273, -5.757], [4.346, 2.509, -5.757], [-2.173, 6.273, -5.757], [0.0, 2.509, -5.757], [0.0, 0.0, -4.877], [6.519, 3.764, -4.877], [0.0, 7.528, -4.877], [2.173, 3.764, -4.877], [0.0, 0.0, -2.212], [6.519, 3.764, -2.212], [0.0, 7.528, -2.212], [2.173, 3.764, -2.212], [2.173, 6.273, -1.332], [4.346, 2.509, -1.332], [-2.173, 6.273, -1.332], [0.0, 2.509, -1.332], [2.173, 6.273, 1.332], [4.346, 2.509, 1.332], [-2.173, 6.273, 1.332], [0.0, 2.509, 1.332], [0.0, 0.0, 2.212], [6.519, 3.764, 2.212], [0.0, 7.528, 2.212], [2.173, 3.764, 2.212], [0.0, 0.0, 4.877], [6.519, 3.764, 4.877], [0.0, 7.528, 4.877], [2.173, 3.764, 4.877], [2.173, 6.273, 5.757], [4.346, 2.509, 5.757], [-2.173, 6.273, 5.757], [0.0, 2.509, 5.757], [2.014, 6.133, 8.331], [4.176, 2.395, 8.325], [-2.249, 6.164, 8.62], [0.014, 2.468, 8.452], [6.382, 3.53, 9.004], [4.336, -0.029, 9.475], [-0.208, -0.088, 8.958], [2.158, 3.707, 9.677], [4.019, 7.046, 11.834], [3.009, 1.556, 12.41], [6.01, 3.577, 11.9], [0.722, 5.446, 12.203], [-1.865, 6.382, 11.83], [1.33, 8.212, 12.06], [3.282, 4.306, 12.333], [3.794, 7.556, 14.598], [6.176, 3.047, 14.741], [0.479, 5.561, 14.87], [2.957, 1.271, 15.105], [-2.287, 6.071, 14.641], [0.309, 2.665, 15.241], [4.504, 5.198, 16.958], [1.603, 4.003, 17.546], [1.904, 7.344, 17.372], [0.765, 0.938, 17.668], [-1.192, 6.42, 17.601], [4.174, 2.107, 17.895], [-1.474, 3.162, 17.788], [3.34, 3.762, 20.464], [-2.331, 4.841, 20.353], [3.937, 6.923, 20.223], [5.892, 1.532, 20.512], [0.802, 5.837, 20.428], [-1.592, 8.062, 20.599], [0.293, 2.658, 20.406], [4.033, 2.021, 23.426], [-1.56, 3.038, 23.179], [4.555, 5.216, 23.088], [2.068, 7.346, 23.254], [1.502, 4.111, 23.356], [-1.005, 6.27, 23.284], [0.894, 0.891, 23.295]]}}, {"contact_face": "(0001)", "contact_strains_percent": [7.0, 7.0], "area_angstrom2": 49.1, "formula": "Cd21Lu22Se26", "electron_barrier_eV": -0.81, "hole_barrier_eV": 2.22, "interface_energy_J_per_m2": -3.09, "rough_electron_barrier_at_the_opposite_face_eV": -0.01, "depth_of_the_deepest_atom_whose_bonding_differs_from_the_bulks_angstrom": 4.1, "k_mesh": [4, 4, 1], "largest_force_eV_per_angstrom": 0.034, "relaxation_settled": true, "thickest_mixed_layer_angstrom": 2.0, "contact_atoms": 22, "contact_atoms_over_3.6_angstrom_from_the_semiconductors": 8, "structure_from_the_learned_potential": {"lattice_angstrom": [[0.0, 7.528, 0.0], [-6.519, -3.764, 0.0], [3.103, 2.168, 40.573]], "species": ["Lu", "Lu", "Lu", "Lu", "Se", "Se", "Se", "Se", "Lu", "Lu", "Lu", "Cd", "Cd", "Cd", "Se", "Se", "Se", "Cd", "Cd", "Cd", "Se", "Se", "Se", "Cd", "Cd", "Cd", "Se", "Se", "Se", "Cd", "Cd", "Cd", "Se", "Se", "Se", "Cd", "Cd", "Cd", "Se", "Se", "Se", "Cd", "Cd", "Cd", "Se", "Se", "Se", "Cd", "Cd", "Cd", "Lu", "Lu", "Se", "Lu", "Se", "Se", "Se", "Lu", "Lu", "Lu", "Lu", "Lu", "Lu", "Lu", "Lu", "Lu", "Lu", "Lu", "Lu"], "cartesian_positions_angstrom": [[-0.32, 3.847, -17.52], [-3.558, 1.989, -17.496], [-3.558, -1.834, -17.476], [-0.288, 0.076, -17.444], [-4.667, 0.085, -15.722], [-1.414, 2.032, -15.679], [-1.415, 5.656, -15.66], [-4.594, 3.835, -15.59], [-2.407, 0.09, -14.129], [-5.786, -1.808, -14.023], [-5.789, 1.966, -13.997], [-0.889, 3.766, -11.914], [-4.286, 0.063, -11.797], [-0.476, 0.128, -11.804], [-2.178, 3.77, -9.491], [-0.013, 0.002, -9.236], [-4.368, -0.029, -9.186], [-6.628, -1.23, -8.379], [-2.161, 6.193, -8.395], [-4.302, 2.523, -8.418], [-6.519, -1.255, -5.757], [-2.173, 6.273, -5.757], [-4.346, 2.509, -5.757], [-4.346, 0.0, -4.877], [0.0, 0.0, -4.877], [-2.173, 3.764, -4.877], [-4.346, 0.0, -2.212], [0.0, 0.0, -2.212], [-2.173, 3.764, -2.212], [-6.519, -1.255, -1.332], [-2.173, 6.273, -1.332], [-4.346, 2.509, -1.332], [-6.519, -1.255, 1.332], [-2.173, 6.273, 1.332], [-4.346, 2.509, 1.332], [-4.346, 0.0, 2.212], [0.0, 0.0, 2.212], [-2.173, 3.764, 2.212], [-4.346, 0.0, 4.877], [0.0, 0.0, 4.877], [-2.173, 3.764, 4.877], [-6.519, -1.255, 5.757], [-2.173, 6.273, 5.757], [-4.346, 2.509, 5.757], [-6.546, -1.258, 8.741], [-2.014, 6.294, 8.484], [-4.278, 2.515, 8.311], [-4.257, 0.009, 9.067], [-6.196, 3.607, 9.745], [-2.543, 3.93, 9.729], [-0.746, 2.204, 11.461], [-1.673, 6.046, 11.652], [-3.166, 0.888, 11.564], [-4.386, 3.186, 12.327], [-0.188, 4.226, 13.214], [-3.759, -1.85, 13.365], [-0.36, 0.26, 13.468], [-2.879, 0.562, 14.652], [-5.903, -1.494, 15.116], [-2.479, 4.014, 15.184], [-5.921, 2.155, 15.325], [-0.553, 0.408, 17.782], [-3.686, -1.475, 17.739], [-0.444, 4.096, 17.88], [-3.684, 2.22, 17.751], [-5.894, 2.276, 20.402], [-2.644, 4.15, 20.425], [-5.874, -1.528, 20.452], [-2.639, 0.363, 20.431]]}, "structure_relaxed_in_r2scan": {"lattice_angstrom": [[0.0, 7.528, 0.0], [-6.519, -3.764, 0.0], [3.114, 2.204, 40.636]], "species": ["Lu", "Lu", "Lu", "Lu", "Se", "Se", "Se", "Se", "Lu", "Lu", "Lu", "Cd", "Cd", "Cd", "Se", "Se", "Se", "Cd", "Cd", "Cd", "Se", "Se", "Se", "Cd", "Cd", "Cd", "Se", "Se", "Se", "Cd", "Cd", "Cd", "Se", "Se", "Se", "Cd", "Cd", "Cd", "Se", "Se", "Se", "Cd", "Cd", "Cd", "Se", "Se", "Se", "Cd", "Cd", "Cd", "Lu", "Lu", "Se", "Lu", "Se", "Se", "Se", "Lu", "Lu", "Lu", "Lu", "Lu", "Lu", "Lu", "Lu", "Lu", "Lu", "Lu", "Lu"], "cartesian_positions_angstrom": [[-0.288, 3.801, -17.534], [-3.567, 1.98, -17.486], [-3.56, -1.87, -17.491], [-0.261, 0.057, -17.442], [-4.67, 0.042, -15.709], [-1.409, 2.013, -15.66], [-1.367, 5.613, -15.709], [-4.586, 3.853, -15.527], [-2.404, 0.003, -14.218], [-5.815, -1.799, -13.973], [-5.772, 1.923, -14.014], [-0.936, 4.265, -11.912], [-4.163, 0.096, -11.82], [-0.712, -0.114, -11.821], [-2.16, 3.77, -9.48], [-0.011, 0.002, -9.262], [-4.356, -0.021, -9.189], [-6.607, -1.235, -8.417], [-2.159, 6.201, -8.414], [-4.306, 2.526, -8.452], [-6.519, -1.255, -5.757], [-2.173, 6.273, -5.757], [-4.346, 2.509, -5.757], [-4.346, 0.0, -4.877], [0.0, 0.0, -4.877], [-2.173, 3.764, -4.877], [-4.346, 0.0, -2.212], [0.0, 0.0, -2.212], [-2.173, 3.764, -2.212], [-6.519, -1.255, -1.332], [-2.173, 6.273, -1.332], [-4.346, 2.509, -1.332], [-6.519, -1.255, 1.332], [-2.173, 6.273, 1.332], [-4.346, 2.509, 1.332], [-4.346, 0.0, 2.212], [0.0, 0.0, 2.212], [-2.173, 3.764, 2.212], [-4.346, 0.0, 4.877], [0.0, 0.0, 4.877], [-2.173, 3.764, 4.877], [-6.519, -1.255, 5.757], [-2.173, 6.273, 5.757], [-4.346, 2.509, 5.757], [-6.543, -1.238, 8.728], [-1.993, 6.276, 8.463], [-4.274, 2.484, 8.295], [-4.234, -0.02, 9.104], [-6.192, 3.657, 9.687], [-2.526, 3.907, 9.692], [-0.778, 2.207, 11.489], [-1.661, 6.065, 11.654], [-3.175, 0.873, 11.542], [-4.415, 3.133, 12.296], [-0.06, 4.296, 13.088], [-3.769, -1.894, 13.333], [-0.361, 0.269, 13.476], [-2.914, 0.577, 14.613], [-5.99, -1.44, 15.123], [-2.554, 3.952, 15.157], [-5.902, 2.171, 15.324], [-0.528, 0.4, 17.785], [-3.735, -1.494, 17.709], [-0.476, 4.101, 17.846], [-3.683, 2.192, 17.769], [-5.874, 2.255, 20.415], [-2.644, 4.15, 20.437], [-5.857, -1.529, 20.46], [-2.619, 0.332, 20.462]]}}], "notes_on_the_results": {"notes": ["in cells 1, 2 and 3 the two interfaces together are rich in the semiconductor's anions, as the search could choose among a face's endings and add atoms; a real contact with fewer to draw on could have another barrier", "at electron barriers under 0.16 eV the Fermi level is inside r²SCAN's own conduction band, whose electrons may hold the barrier up", "in all of its cells the two crystals have mixed, so the interface isn't abrupt: the barrier there is that of the mixed layer found, and not of the contact's own crystal and face, and the interface energy includes the heat of that reaction, as far as this thin cell and short search let it go", "the search could add or remove atoms at the chemical potentials given, as if from a reservoir, and the interface energy includes what that gained; had the two crystals been their only source, with pure elements left over, the same cells would give −2.16 J/m², or less if those elements reacted in turn", "the calculated gap is 0.2 to 0.4 eV narrower than the measured one"]}, "run_times": ["structure search with the learned potential PET-MAD, 3 runs (69 to 117 atoms): 490 to 793 s each on 16 vCPUs (AMD EPYC).", "r²SCAN relaxation in our DFT code, 3 runs (69 to 117 atoms): 208 to 2,589 s each on 16 vCPUs (AMD EPYC, Intel Xeon).", "r²SCAN single point in our DFT code (117 atoms): 697 s on 60 vCPUs (Intel Xeon).", "r²SCAN single point in our DFT code, 2 runs (69 to 105 atoms): 658 to 4,818 s each on 16 vCPUs (Intel Xeon)."]}